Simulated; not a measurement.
{"subject": "a clean grain boundary", "material": "Hf (hcp)", "boundary": "(11-26)[1-100] symmetric tilt boundary", "method": "Plane-wave PAW DFT in our DFT code, at 0 K, without vibrations or spin–orbit coupling. The cell is a periodic bicrystal of 72 atoms, with two equivalent boundaries about 14 Å apart. r²SCAN relaxed its atoms (to 0.01 eV/Å, from a shaken start in place of the program's test for saddles) and its third vector, with the other two held at r²SCAN's bulk lattice. The boundary's energy is the bicrystal's excess over the perfect crystal, on the same k-points in the plane. The work of separation is the energy to part one boundary into two faces in the same repeat, so it has no plastic work and no larger reconstruction. The faces are as the cut leaves them, and may keep part of the boundary. r²SCAN relaxed the faces on a coarser mesh, and their energy is on the bicrystal's. The values in PBEsol and RPBE are single points on r²SCAN's structures, scaled evenly to each method's own bulk volume. The bicrystal's mesh has 56 k-points, a Gaussian smearing of 0.15 eV is extrapolated to none, and the smooth cutoff's middle is 450 eV in r²SCAN, 450 eV in PBEsol and 450 eV in RPBE. The search for lower electronic states was on for these energies.", "search": "Potentials only proposed the structures. 9,335 trials, many with annealing, varied the grains' slide and the boundary's number of atoms, in repeats of up to 2 coincidence cells. Most ran on the learned potential NEP89, and the learned potential PET-MAD ranked the best. The first two searches, which were independent, ended on the same energy. r²SCAN relaxed 2 candidates, and this is the lowest that ended soundly, or the simplest within 0.003 J/m² plus 0.7% of it. The cut is the weakest that the potential found among 57 flat and wavy ones, with the two weakest compared in r²SCAN.", "lab_check": "This sort missed its lab check, of clean boundaries in metals. The median of three of our higher-energy boundaries stood for a polycrystal. The energies were measured hot, and ours are at 0 K. Works of separation are unchecked.", "our_tests": "These are of samples from all our crystals. Of 62 boundaries searched again, about three times as long and from other seeds, 4 fell by 3 to 5% in energy and no other by over 1%. In 30, grains 1.7 times as thick changed the energy by 1.3% on average (at most 6.5%), and the excess volume by 0.03 Å (10% of its mean). Relaxing 13 again, with no symmetry and the program's own tolerances and test for saddles, left 12 within 0.5%, while one grain of the other transformed. On six, VASP's r²SCAN was within 3% of our DFT code's in the work of separation, and in the energy within 4%, or 0.003 J/m² for a twin of 0.02.", "doubts": ["Some of these results are doubtful; see the notes after them."], "geometry": {"relation": "The upper grain is the lower one turned by 180° about the boundary's normal.", "disorientation_deg": 56, "lower_grain's_directions": {"x": "[1-100]", "y": "[11-2-1]"}, "r²SCAN_lattice_constants_A": [3.198, 3.198, 5.047], "in_series": ["symmetric tilt about [1-100], at 56° (the tilt angle, which is 0° on (0001))"]}, "boundary_energy_J_m2": {"r²SCAN": 0.883, "PBEsol": 0.81, "RPBE": 0.796}, "work_of_separation_J_m2": {"r²SCAN": 3.47, "PBEsol": 3.52, "RPBE": 2.9}, "agreement": "The methods agree on the sign of the boundary's energy, and span 10% of r²SCAN's value. The methods agree on the sign of the work of separation, and span 18% of r²SCAN's value.", "r²SCAN_plain_faces": {"about": "r²SCAN relaxed the perfect crystal's slab, 14 Å thick or more and in its smallest repeat, at the flat cut on this plane that the potential found weakest. Where the grains' planes differ, it's the mean of their two slabs. The work to those faces is the work of that cleaving less the boundary's energy.", "work_of_cleaving_the_perfect_crystal_J_m2": 4.36, "work_of_separation_to_those_faces_J_m2": 3.47}, "r²SCAN_form": {"about": "A bond joins atoms within 3.84 Å. An atom is disturbed if its nearest shells, of twelve or more atoms, lie, as a root mean square, over a tenth of the shortest bond from their places in either grain. A hole's radius is the distance from its middle to the nearest nucleus. Counts are for one boundary.", "excess_volume_A3_per_A2": 0.19, "repeat_in_coincidence_cells": 1, "repeat's_area_A2": 60.1, "the_boundary's_plane_is": "a mirror", "disturbed_atoms_per_nm2": 20.0, "net_bonds_missing_per_nm2": 3.3, "bonds_cut_in_separation_per_nm2": 40.0, "shortest_distances_A": {"bicrystal": {"Hf–Hf": 2.84}, "bulk": {"Hf–Hf": 3.13}}, "roomiest_hole's_radius_A": {"bicrystal": 2.36, "bulk": 2.24}}, "r²SCAN_sites": {"about": "The 9 most disturbed of the boundary's unlike sites, and then the bulk's.", "columns": ["element", "height_over_the_boundary_A", "in_each_repeat", "bonds", "shortest_bond_A", "mean_bond_A", "voronoi_volume_A3"], "rows": [["Hf", 0.0, 2, 10, 2.95, 3.05, 21.7], ["Hf", 0.0, 2, 14, 3.02, 3.35, 25.1], ["Hf", 1.42, 4, 11, 2.84, 3.12, 22.0], ["Hf", 1.79, 4, 12, 2.98, 3.24, 24.1], ["Hf", 2.82, 4, 12, 2.95, 3.16, 22.1], ["Hf", 3.31, 4, 12, 2.94, 3.2, 22.9], ["Hf", 4.27, 4, 12, 3.0, 3.16, 22.3], ["Hf", 4.87, 4, 12, 3.01, 3.17, 22.5], ["Hf", 5.75, 4, 12, 3.03, 3.17, 22.4], ["Hf", "bulk", null, 12, 3.13, 3.16, 22.4]]}, "r²SCAN_other_forms": [{"repeat_in_coincidence_cells": 1, "boundary_energy_J_m2": 0.905, "excess_volume_A3_per_A2": 0.19}], "r²SCAN_structure": {"about": "The relaxed bicrystal, in Cartesian Å. One boundary lies at z = 13.59, and the other at about 0.", "cell": [[5.54, 0.0, 0.0], [0.0, 10.842, 0.0], [0.0, 0.0, 27.178]], "atoms": ["Hf 3.77 0.22 0.00", "Hf 1.85 7.01 0.00", "Hf 0.92 1.59 0.00", "Hf 4.54 5.64 0.00", "Hf 4.57 8.30 1.42", "Hf 3.74 2.88 1.42", "Hf 1.02 4.38 1.79", "Hf 1.75 9.80 1.79", "Hf 4.64 0.37 2.82", "Hf 3.67 5.79 2.82", "Hf 1.80 1.75 3.31", "Hf 0.97 7.17 3.31", "Hf 3.68 8.62 4.27", "Hf 4.63 3.20 4.27", "Hf 1.83 4.58 4.87", "Hf 0.94 10.00 4.87", "Hf 4.62 6.02 5.75", "Hf 3.69 0.60 5.75", "Hf 0.93 1.99 6.36", "Hf 1.84 7.41 6.36", "Hf 4.61 8.85 7.23", "Hf 3.70 3.43 7.23", "Hf 1.85 10.24 7.84", "Hf 0.92 4.82 7.84", "Hf 3.71 6.26 8.72", "Hf 4.60 0.84 8.72", "Hf 0.91 7.64 9.32", "Hf 1.86 2.22 9.32", "Hf 3.74 9.09 10.28", "Hf 4.57 3.67 10.28", "Hf 0.90 10.47 10.77", "Hf 1.87 5.05 10.77", "Hf 3.79 1.05 11.80", "Hf 4.52 6.47 11.80", "Hf 1.80 7.96 12.17", "Hf 0.97 2.54 12.17", "Hf 1.77 10.62 13.59", "Hf 3.69 3.83 13.59", "Hf 4.62 9.25 13.59", "Hf 1.00 5.20 13.59", "Hf 0.97 2.54 15.01", "Hf 1.80 7.96 15.01", "Hf 4.52 6.47 15.37", "Hf 3.79 1.05 15.37", "Hf 0.90 10.47 16.40", "Hf 1.87 5.05 16.40", "Hf 3.74 9.09 16.90", "Hf 4.57 3.67 16.90", "Hf 1.86 2.22 17.86", "Hf 0.91 7.64 17.86", "Hf 3.71 6.26 18.46", "Hf 4.60 0.84 18.46", "Hf 0.92 4.82 19.34", "Hf 1.85 10.24 19.34", "Hf 4.61 8.85 19.95", "Hf 3.70 3.43 19.95", "Hf 0.93 1.99 20.81", "Hf 1.84 7.41 20.81", "Hf 3.69 0.60 21.43", "Hf 4.62 6.02 21.43", "Hf 1.83 4.58 22.31", "Hf 0.94 10.00 22.31", "Hf 4.63 3.20 22.91", "Hf 3.68 8.62 22.91", "Hf 1.80 1.75 23.87", "Hf 0.97 7.17 23.87", "Hf 4.64 0.37 24.36", "Hf 3.67 5.79 24.36", "Hf 1.75 9.80 25.39", "Hf 1.02 4.38 25.39", "Hf 3.74 2.88 25.76", "Hf 4.57 8.30 25.76"]}, "notes_on_the_results": {"doubts": ["Few or none of the search's random starts led straight to this form, so a lower one may well exist.", "In r²SCAN the cleaved cell is spin-polarised."]}, "run_times": ["search for the boundary's low forms, on the learned potential NEP89 (in LAMMPS) and the learned potential PET-MAD, 4 runs: 745 to 1,031 s each on 16 vCPUs (AMD EPYC, Intel Xeon).", "r²SCAN relaxation of the bulk, in our DFT code (2 atoms): 24 s on 16 vCPUs (AMD EPYC).", "r²SCAN relaxation of one form of the boundary, with single points of it and of the perfect crystal, in our DFT code, 2 runs (68 to 72 atoms): 735 to 1,055 s each on 16 vCPUs (Intel Xeon 6975P-C, Intel Xeon Platinum 8488C).", "r²SCAN single points of the bicrystal and the perfect crystal, in our DFT code (72 atoms): 1,216 s on 16 vCPUs (AMD EPYC 9R45).", "search for the weakest cut, on the learned potential PET-MAD (72 atoms): 49 s on 16 vCPUs (AMD EPYC).", "r²SCAN relaxation and single point of the cleaved cell, in our DFT code, 3 runs (38 to 72 atoms): 129 to 485 s each on one H100.", "PBEsol relaxation of the bulk, in our DFT code (2 atoms): 19 s on 16 vCPUs (AMD EPYC).", "PBEsol single points of the bicrystal and the perfect crystal, in our DFT code (72 atoms): 28 s on one H100.", "PBEsol single point of the cleaved cell, in our DFT code (72 atoms): 33 s on one H100.", "RPBE relaxation of the bulk, in our DFT code (2 atoms): 31 s on 16 vCPUs (Intel Xeon).", "RPBE single points of the bicrystal and the perfect crystal, in our DFT code (72 atoms): 26 s on one H100.", "RPBE single point of the cleaved cell, in our DFT code (72 atoms): 52 s on one H100.", "r²SCAN single points of the bicrystal and the perfect crystal, in our DFT code (68 atoms): 63 s on one H100.", "search for the perfect crystal's weakest flat cut, on the learned potential PET-MAD (38 atoms): 19 s on 8 vCPUs (AMD EPYC)."]}